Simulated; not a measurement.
{"formula": "SrCaNi4Ge2", "space_group": "P-6m2", "property": "orbital make-up of the electronic states", "method": {"name": "r²SCAN, with Löwdin's projections of the states", "program": "our DFT code", "known_error": "In our tests on 61 crystals, our DFT code and VASP agreed within 0.05 eV on a centre and 1 point on a share nine times in ten, but another choice of orbitals often changes a share by 10 to 60% of itself, and typically moves a centre by 0.1 eV, or by 0.3 for an early metal's d and 0.7 for a metal's p."}, "notes": ["Our DFT code projects the states on free atoms' orbitals, made orthogonal by Löwdin's method, and our own script averages over energy, so counts and shares are approximate.", "A shell's centre is the mean energy of the middle 80% of its filled states, over all its element's atoms, and its marks are the means around their 10% and 90% points. Its count includes its share of the bonds, so a formally empty shell has one too.", "Energies are from the Fermi level, and states are counted down to −12 eV, or −17 for Ge 4s and Ge 4p. A shell may have gaps between its marks, so its centre is a mean and needn't be a level. Weight in a distant band can pull a mark far out, and the centre too.", "Densities of states are of both spins, and are converged to about 5%, except beside narrow peaks and in dips. Those at the Fermi level are averaged over about 0.1 eV, so beside a steep edge they take in its tail.", "The rest of the states lies in shells that aren't named, such as most elements' outer s, or in no orbital, as between the atoms. Most metals' empty p shells aren't projected on, so their neighbours' counts and shares take in part of that weight.", "The empty d shells of Sr and Ca are projected on for the shares, and not for the counts.", "The d shells of Sr and Ca are wide enough to take in part of the neighbours' states, so their weight at the Fermi level can be too high."], "values": {"filled_shells": {"Ni 3d": {"electrons_per_atom": 9.0, "centre_eV": -1.88, "lower_mark_eV": -3.4, "upper_mark_eV": -0.8}, "Ge 4s": {"electrons_per_atom": 1.5, "centre_eV": -9.46, "lower_mark_eV": -10.4, "upper_mark_eV": -5.5}, "Ge 4p": {"electrons_per_atom": 3.6, "centre_eV": -3.51, "lower_mark_eV": -5.5, "upper_mark_eV": -0.8}}, "states_at_the_fermi_level_per_eV_per_atom": 0.55, "mean_states_per_eV_per_atom_in_ranges_from_the_fermi_level": {"−1.5 to 0 eV": 1.33, "−0.3 to 0 eV": 0.59, "0 to 0.3 eV": 0.52, "0 to 1.5 eV": 0.52}, "shares_at_the_fermi_level_percent": {"Ni 3d": 53, "Ge 4p": 18, "Sr 4d": 7, "Ca 3d": 5, "Ge 4s": 1, "the rest": 15}, "states_at_the_fermi_level_per_eV_per_atom_of_its_element": {"Sr 4d": 0.33, "Ca 3d": 0.23, "Ni 3d": 0.59, "Ge 4s": 0.023, "Ge 4p": 0.4}}, "structure": {"cell": {"a": 4.075, "c": 10.134}, "sites": [["Sr", "1a", 0, 0, 0], ["Ca", "1d", "1/3", "2/3", 0.5], ["Ni", "2g", 0, 0, 0.2938], ["Ni", "2h", "1/3", "2/3", 0.224], ["Ge", "2i", "2/3", "1/3", 0.259]], "relaxed_in": "r²SCAN", "starting_structure": "a calculated one from the Open Quantum Materials Database"}, "ground_state": {"method": "r²SCAN", "program": "our DFT code", "energy_above_hull_meV_per_atom": 4, "magnetic_order": "none"}, "notes_on_the_results": {"notes": ["Within 1.5 eV of the Fermi level the density of states, per eV and atom and averaged over about 0.1 eV, is highest (3.37) at −1.05 eV. It stays above half of that from −1.28 to −0.88 eV. Within 1.5 eV of the Fermi level it is lowest (0.42) at the upper end of that range."]}, "run_times": {"this_property": ["Our DFT code, r²SCAN single point with density of states, 2 runs (8 atoms, 400 k-points, 2,527-point k-mesh for the density of states): 75 to 81 s each on 4 vCPUs (AMD EPYC).", "Of these, the runs added for the analysis of the shells (methods run: r²SCAN) used 5.0 vCPU-minutes.", "Of these, the runs added for the analysis of the Fermi level (methods run: r²SCAN) used 5.4 vCPU-minutes.", "A calculation may also rest on runs that weren't added for it."]}}